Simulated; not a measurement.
{"formula": "BaTe4O9", "space_group": "C2/c", "property": "point defect", "of": {"defect": "Ba on Te's site", "site": ["Te", "8f", 0.197, 0.0159, 0.4498]}, "method": {"name": "r²SCAN supercell at one k-point, searched from several starting structures in PBEsol, corrected for its size, and set against HSE06's band edges", "program": "VASP 6.6.1, with our DFT code for the band edges and the permittivity, and pydefect 0.10.1 for the correction"}, "notes": ["The band edges are HSE06's, by our DFT code, 4.3 eV apart. Aligned by the mean electrostatic potential, HSE06's valence-band top lies 0.51 eV below r²SCAN's, and its conduction-band bottom 0.27 eV above r²SCAN's, whose gap is 3.52 eV with the supercell's settings. These values leave out spin–orbit coupling, which narrows the ground state's gap by 0.07 eV. Unless it is said below, a deep level stays put while those edges move, so its depth changes by that edge's shift.", "This Ba has no valence electron left to give once the defect's charge is −2, so at 0 and +2 the further holes are on the host's atoms. Only the nearest neighbours are listed, so longer bonds may be left out.", "The remaining notes are on the crystal's structure and ground state.", "The gap in r²SCAN is typically 20 to 30% too narrow, by our tests."], "caution": "Some of these results are doubtful; see the notes after them.", "values": {"stable_charges": null, "transition_levels": null}, "structure": {"cell": {"a": 19.693, "b": 4.55, "c": 23.294, "beta": 113.13}, "sites": [["Ba", "8f", 0.2089, 0.2174, 0.1596], ["Te", "8f", 0.0398, 0.323, 0.6528], ["Te", "8f", 0.0831, 0.348, 0.5086], ["Te", "8f", 0.1129, 0.1727, 0.2813], ["Te", "8f", 0.197, 0.0159, 0.4498], ["O", "8f", 0.0064, 0.4975, 0.0566], ["O", "8f", 0.0602, 0.2833, 0.1822], ["O", "8f", 0.0906, 0.2145, 0.746], ["O", "8f", 0.1128, 0.2611, 0.4349], ["O", "8f", 0.1261, 0.2633, 0.6412], ["O", "8f", 0.1361, 0.311, 0.0321], ["O", "8f", 0.1672, 0.0651, 0.8607], ["O", "8f", 0.203, 0.2355, 0.2763], ["O", "8f", 0.2383, 0.1782, 0.551]], "relaxed_in": "r²SCAN", "starting_structure": "a measured one from the Crystallography Open Database"}, "ground_state": {"method": "r²SCAN", "program": "our DFT code", "energy_above_hull_meV_per_atom": 0, "magnetic_order": "none"}, "notes_on_the_results": {"notes": ["Charges from +2 to −2 were calculated, in a supercell of 112 atoms whose images lie 9.1 Å apart. There, at one mean-value k-point, away from Γ, VASP relaxed 17 defect structures with PBEsol, and then, with r²SCAN, the best at each charge that the defect held. A relaxation stops, often at its first step in the second functional, once it is predicted to gain under 4 meV more in the first or 8 meV in the second, and that gain is counted. One that runs out of steps may have up to 50 meV left. The size correction (after Kumagai and Oba) uses a static permittivity of 10 to 32 by axis. Of three sites it is on the one that is lowest at a charge of −2, by 0.24 and 0.97 eV in PBEsol. Its other charges were started only there, and on another site its levels may differ. Of the four sites that Te has, only three were calculated.", "The defect's levels aren't settled, since at a charge of −2 a run didn't finish or didn't settle.", "The study goes on without counting those runs of the defect, so none of the numbers below is settled. As the Fermi level rises through the gap, the defect's charge goes from +2 to +1, then 0, then −1, then −2. (+2/+1) lies 0.92 eV above the valence-band top and 3.38 eV below the conduction-band bottom. (+1/0) lies 1.01 eV above the valence-band top and 3.29 eV below the conduction-band bottom. (0/−1) lies 1.31 eV above the valence-band top and 2.99 eV below the conduction-band bottom. (−1/−2) lies 1.35 eV above the valence-band top and 2.95 eV below the conduction-band bottom: its hole traps itself on a pair of O that were 2.64 Å apart. That comes from the closed shell's own orbital, counted from the band edge, which avoids the self-interaction that spreads such a carrier. This level moves with that edge, so HSE06's shift is no part of its depth.", "At a charge of −2, it has 6 O at 2.44 to 2.88 Å, where Te had 4 O at 1.89 to 2.29 Å, and lies 0.7 Å off the site. At a charge of 0, it has 6 O at 2.47 to 3.01 Å, where Te had 4 O at 1.89 to 2.29 Å (of which 1 O is now 3.02 Å away), and lies 0.4 Å off the site, and 3 O atoms have moved 1.1 to 1.5 Å off their sites. At a charge of +1, with one unpaired electron and 75% of the atoms' spin on three O and one Te, it has 6 O at 2.46 to 2.99 Å, where Te had 5 O at 1.89 to 3.02 Å (of which 1 O is now 3.11 Å away), and lies 0.5 Å off the site, and 4 O atoms have moved 1.1 to 1.4 Å off their sites. At a charge of +2, it has 4 O at 2.44 to 2.83 Å, where Te had 4 O at 1.89 to 2.29 Å (of which 1 O is now 2.99 Å away), and lies 0.8 Å off the site, and 5 O atoms have moved 1.0 to 1.3 Å off their sites. At a charge of −1 the defect has the trapped hole. It is shared by two O, which close from 2.64 to 2.29 Å and hold 45% and 41% of its orbital. Another bond of 2.10 Å, between one O and one Te, lengthens by 0.17 Å.", "Formation energy, not settled: 2.03 eV with the Fermi level in mid-gap (1.73 eV at the valence-band top and −2.27 eV at the conduction-band bottom), under the conditions of growth that favour the defect most, with chemical potentials, counted from the elements at 0 K, of −6.53 eV for Ba and −0.95 eV for Te, in equilibrium with solid BaTe₃O₇ from the Materials Project and solid BaTe₂O₆ from the Materials Project. Under the conditions that favour it least, it costs 0.51 eV more. Where the energy is below zero, the defect would form until it had moved the Fermi level.", "At a charge of −1 the defect can capture an electron from the conduction-band bottom, which frees 2.95 eV. Its luminescence isn't settled, since its levels aren't, so these numbers are only for information. The atoms then move, by 4.8 amu^½ Å in mass-weighted distance, and give 1.35 eV to phonons, so the emission peaks at 1.60 eV. Of that relaxation, 0.22 eV is the correction for the cell's size, mostly for the ions' polarisation beyond it. The motion and its forces are only those within the cell. By the forces that set off that motion, the phonons' mean energy is 52 meV, and so the Huang–Rhys factor is 26. That makes the band 0.62 eV wide at half its height in the cold, and 0.71 eV at 300 K. The two states' parabolas cross 0.47 eV up, which is the classical barrier to capture without light. Any error in HSE06's gap passes into these energies.", "At a charge of −2 at least one starting structure didn't settle, or rearranged the whole cell, and is left out."], "on_the_method": {"known_error": "This sort of defect wasn't checked systematically, but donors' levels deeper than 0.1 eV were 0.4 eV from measured ones on average, and anion vacancies' 0.6 eV; formation energies were 0.5 eV off for Schottky and Frenkel pairs, nearly all in halides, and a like calculation of neutral oxygen vacancies was 0.8 eV off."}}, "run_times": {"this_property": ["Our DFT code, HSE06 single point with band energies (56 atoms, 12 k-points, bands at 3 k-points): 13 min on 32 vCPUs (AMD EPYC).", "Our DFT code, r²SCAN single point with band energies (56 atoms, 40 k-points, bands at 4 k-points): 27 s on 16 vCPUs (AMD EPYC).", "Our DFT code, r²SCAN DFPT Γ-point phonons, permittivity and Born charges with their ground state (56 atoms, 12 k-points, further k-points of its own for the field's response): 5.2 min on 16 vCPUs (AMD EPYC).", "pydefect, finite-size charge corrections, 27 runs: 2 to 10 s each on 4 vCPUs (Intel Xeon), summing to 82 s.", "Its runs, timed or not, include those on the perfect crystal, and any on an element, but not those behind its hull of competing phases."]}}